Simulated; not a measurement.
{"formula": "Sn2P2O7", "space_group": "P2_1/c", "property": "Seebeck coefficient against doping and temperature", "of": {"carriers": "electrons"}, "method": {"name": "Boltzmann equation at a constant relaxation time, on HSE06's bands with spin–orbit coupling, as our own script fitted them to its levels and r²SCAN's", "program": "The DFT code and BoltzTraP2 26.3.1", "known_error": "In our only tests with gaps over 1 eV in r²SCAN, on three oxides and TiCoSb, whose gaps reach 2.2 eV, it fell short of all 14 measured coefficients, typically by a third. Our checks add no k-points between the lines that a note describes, so a value can occasionally be off by several times what they show, above all where many bands cross near an edge, as in a supercell."}, "notes": ["Each mass is that of one parabolic band with as many electrons and the same conductivity or Seebeck coefficient.", "The values without an axis are for grains of all orientations side by side. In so low a symmetry the axes are the conductivity's principal ones, which are found anew at each doping and temperature.", "While one sign of carrier conducts, the coefficient depends on how the relaxation time changes with energy, and not on its length. The second set of values has scattering in proportion to the density of states, which in doped crystals missed measurements by more, nearly always falling short, and sometimes had the wrong sign.", "Doping only moves the Fermi level in the static crystal's bands, which is crude at 10²¹ per cm³. Phonon drag and polarons are left out, and whether the crystal can be so doped or so heated isn't calculated.", "The remaining notes are on the crystal's structure and ground state.", "The gap in r²SCAN is typically 20 to 30% too narrow, by our tests."], "caution": "The crystal's structure or ground state is in some doubt; see the notes after the results.", "structure": {"cell": {"a": 5.227, "b": 9.661, "c": 7.443, "beta": 115.21}, "sites": [["Sn", "4e", 0.3535, 0.1178, 0.6408], ["P", "4e", 0.116, 0.6079, 0.3917], ["O", "2a", 0, 0, 0], ["O", "4e", 0.0846, 0.2302, 0.171], ["O", "4e", 0.1033, 0.5367, 0.2047], ["O", "4e", 0.4147, 0.6454, 0.5359]], "relaxed_in": "r²SCAN", "starting_structure": "a calculated one from the Materials Project"}, "values": {"net_doping_per_cm3": [1e+18, 1e+19, 1e+20, 1e+21], "seebeck_coefficient_microvolt_per_K": {"300 K": [-534, -337, -157, -52], "600 K": [-634, -436, -245, -91], "900 K": [-690, -492, -297, -121]}, "seebeck_coefficient_with_scattering_by_density_of_states_microvolt_per_K": {"300 K": [-485, -289, -110, -19], "600 K": [-570, -372, -182, -39], "900 K": [-622, -424, -230, -64]}, "seebeck_coefficient_by_axis_microvolt_per_K": {"best conducting": {"300 K": [-534, -337, -156, -53], "600 K": [-635, -437, -246, -98], "900 K": [-694, -496, -302, -129]}, "second": {"300 K": [-532, -336, -156, -50], "600 K": [-632, -434, -243, -87], "900 K": [-687, -489, -294, -118]}, "third": {"300 K": [-536, -340, -159, -52], "600 K": [-635, -438, -246, -83], "900 K": [-687, -488, -293, -111]}}, "conductivity_over_relaxation_time_1e18_per_ohm_m_s": {"300 K": [0.033, 0.33, 3.2, 28], "600 K": [0.031, 0.31, 3.0, 26], "900 K": [0.028, 0.28, 2.7, 23]}, "conductivity_over_relaxation_time_by_axis_1e18_per_ohm_m_s": {"best conducting": {"300 K": [0.042, 0.42, 4.2, 36], "600 K": [0.04, 0.4, 3.9, 34], "900 K": [0.036, 0.36, 3.6, 32]}, "second": {"300 K": [0.029, 0.28, 2.8, 25], "600 K": [0.027, 0.27, 2.6, 22], "900 K": [0.024, 0.24, 2.3, 20]}, "third": {"300 K": [0.027, 0.27, 2.7, 24], "600 K": [0.026, 0.26, 2.5, 22], "900 K": [0.023, 0.23, 2.3, 19]}}, "fermi_level_above_the_conduction_band_bottom_eV": {"300 K": [-0.1, -0.03, 0.04, 0.22], "600 K": [-0.25, -0.13, 0.0, 0.21], "900 K": [-0.43, -0.25, -0.06, 0.18]}, "conductivity_mass_in_electron_masses": {"300 K": [0.86, 0.87, 0.88, 0.99], "600 K": [0.92, 0.92, 0.93, 1.1], "900 K": [1.0, 1.0, 1.0, 1.2]}, "seebeck_mass_in_electron_masses": {"300 K": [1.4, 1.4, 1.4, 1.7], "600 K": [1.5, 1.5, 1.5, 1.6], "900 K": [1.5, 1.5, 1.5, 1.5]}, "highest_power_factor_over_relaxation_time_1e10_W_per_m_K2_s": {"300 K": 8.5, "600 K": 25, "900 K": 37}, "doping_at_that_power_factor_per_cm3": {"300 K": 5e+20, "600 K": 5e+20, "900 K": 6e+20}, "seebeck_coefficient_at_that_power_factor_microvolt_per_K": {"300 K": -74, "600 K": -134, "900 K": -162}, "with_a_coefficient_of_at_least_100_microvolt_per_K": {"highest_power_factor_over_relaxation_time_1e10_W_per_m_K2_s": {"300 K": 8.3}, "doping_at_that_power_factor_per_cm3": {"300 K": 3e+20}, "seebeck_coefficient_at_that_power_factor_microvolt_per_K": {"300 K": -101}}, "gap_of_these_bands_eV": 4.44}, "ground_state": {"method": "r²SCAN", "program": "dft", "energy_above_hull_meV_per_atom": 16, "magnetic_order": "none"}, "notes_on_the_results": {"notes": ["The bands are r²SCAN's, corrected by a fit to HSE06's own levels at 37 k-points. Near the edges the fit misses a point that is left out of it by about 2 meV, on average.", "The bands have a gap of 4.44 eV.", "Within 0.3 eV of their bottom, the conduction bands have minima at the zone-boundary point k = (0, 0, 0.5) (one valley, shared by 2 bands) and at the zone-boundary point k = (0.5, 0, 0) (one valley, 0.13 eV higher). Here k is in the reciprocal axes of the conventional cell. Valleys with a barrier of under 15 meV between them count as one. Where two bands cross, the interpolation can make the crossing look like a valley.", "The sums count the calculated bands' states within 1.2 eV of the band edges, with BoltzTraP2's limit on the Fermi function's argument (fd._FD_XMAX) set to 60. For the second set, our script finds the mean squared velocity at each energy in bins of 0.005 meV, on up to eight randomly shifted k-meshes.", "BoltzTraP2 interpolated the bands from 643 k-points that symmetry leaves distinct, and misses further points near the edges by about 1 meV. The crystal's lattice planes lie up to 9.7 Å apart, so each k-point near a band edge was put on a line of 12 across the zone, at right angles to those planes. As a check, the sums were repeated with lines of half as many, and with a Fourier series that is smoother from one line to the next, each time with other random shifts. That changes the given tables of Seebeck coefficients and conductivities by 5% or less, with a coefficient's size taken as at least 86 μV/K and at most 500.", "The highest power factor is sought among the dopings of 10¹⁷ to 10²¹ per cm³ that give the coefficient the carriers' own sign, and leave the Fermi level within 0.5 eV of the gap. At 300 K its coefficient is under 100 μV/K in size, so the carriers' own conduction of heat would leave a poor thermoelectric.", "The remaining notes are on the crystal's structure and ground state.", "The crystal lies 16 meV per atom above another structure of this formula, a measured one (COD 4000542) in space group P-1."]}, "run_times": {"this_property": ["r²SCAN+SOC single point with band energies, 7 runs (22 atoms, 36 k-points): from 17 s (bands at 7 k-points) to 56 s (bands at 79 k-points) on 16 vCPUs, summing to 4.3 min.", "Gaussian-process model of a hybrid's correction to the bands, 3 runs: 2 s each on 4 vCPUs (AMD EPYC), summing to 6 s.", "HSE06+SOC single point with band energies, 3 runs (22 atoms, 12 k-points, light settings): from 55 s (bands at 9 k-points) to 66 s (bands at 12 k-points) on 32 vCPUs (AMD EPYC), summing to 3.0 min.", "r²SCAN+SOC single point with band energies, 4 runs (22 atoms, 36 k-points, bands at 90 k-points): 61 s to 2.4 min each on 16 vCPUs (Intel Xeon), summing to 5.7 min.", "BoltzTraP2, band interpolation and Boltzmann transport, 3 runs (22 atoms, 8 bands): from 15 s (643 irreducible k-points) to 20 s (368 irreducible k-points) on 4 vCPUs (AMD EPYC), summing to 50 s.", "BoltzTraP2, band interpolation and search for valleys (22 atoms, 8 bands, 289 irreducible k-points): 4 s on 4 vCPUs (AMD EPYC).", "Together these used 4.3 vCPU-hours."]}}